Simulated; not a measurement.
{"formula": "Ba8NiAu3", "space_group": "C222", "property": "plasma frequency and Fermi velocity", "method": {"name": "r²SCAN", "program": "The DFT code and BoltzTraP2 26.3.1", "known_error": "In our tests on 28 metals, its plasma frequencies missed the measured ones by 13% in the median and were mostly too high, most of all in the magnets Fe and FeSn, at 1.7 and 2.6 times the measured."}, "notes": ["BoltzTraP2 interpolated the bands from 452 irreducible k-points. The sums over the Fermi surface are at 300 K, without spin–orbit coupling. The plasma frequency is Drude's, unscreened. All electrons are taken to have one mean free path λ, which isn't calculated. Correlations that make electrons heavier are left out."], "structure": {"cell": {"a": 9.223, "b": 13.513, "c": 9.317}, "sites": [["Ba", "4g", 0, 0.2288, 0], ["Ba", "4h", 0, 0.242, 0.5], ["Ba", "8l", 0.2346, 0.0088, 0.2386], ["Ni", "2a", 0, 0, 0], ["Au", "2d", 0, 0, 0.5], ["Au", "4k", 0.25, 0.25, 0.2497]], "relaxed_in": "r²SCAN", "starting_structure": "a calculated one from the Alexandria database"}, "values": {"plasma_frequency_eV": 2.03, "rms_fermi_velocity_1e5_m_per_s": 3.24, "resistivity_times_mean_free_path_1e-16_ohm_m2": 40.6, "lowest_plasma_frequency_eV": 1.97, "highest_plasma_frequency_eV": 2.11, "resistivity_times_mean_free_path_along_best_axis_1e-16_ohm_m2": 39.8, "resistivity_times_mean_free_path_along_worst_axis_1e-16_ohm_m2": 41.3}, "ground_state": {"method": "r²SCAN", "program": "dft", "energy_above_hull_meV_per_atom": 29, "magnetic_order": "none"}, "notes_on_the_results": {"notes": ["The plasma frequency is 2.11 eV along c, 2.01 along b and 1.97 along a, with a root mean square of 2.03. On their own k-mesh, these sums have 0.73 states per eV and atom at the Fermi level.", "The resistivity times λ is 39.8 × 10⁻¹⁶ Ω m² along a, 40.7 along c and 41.3 along b, with a harmonic mean of 40.6."]}, "run_times": {"this_property": ["r²SCAN single point with band energies, 7 runs (12 atoms, 72 k-points): from 20 s (bands at 32 k-points) to 89 s (bands at 320 k-points) on 16 vCPUs (AMD EPYC), summing to 6.7 min.", "BoltzTraP2, band interpolation and Boltzmann transport, 4 runs (12 atoms, 8 bands): from 2 s (76 irreducible k-points) to 4 s (452 irreducible k-points) on 4 vCPUs (AMD EPYC), summing to 11 s.", "Together these used 1.8 vCPU-hours."]}}